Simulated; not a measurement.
{"formula": "Cd3As2", "space_group": "I4_1/acd", "property": "relaxed structure and ground state", "method": {"name": "AM05", "program": "VASP 6.6.1", "in_general": "The crystal is relaxed with density functional theory in VASP, a plane-wave PAW code, using AM05, a GGA functional, with spin. DFT starts from a learned potential's guess (PET-MAD or PET-OMat) where that lies near the starting structure, and from the starting structure too where the guess goes far. A few collinear magnetic orders are tried wherever a moment survives, and the relaxation keeps the starting symmetry unless such an order lowers it. All this is at 0 K, for perfectly ordered crystals, without zero-point energy, spin–orbit coupling, a Hubbard U or long-range dispersion forces. VASP gives the energies, forces and stresses, and our own optimiser moves the atoms and the cell, with the stress corrected for the finite cutoff."}, "values": {"volume_Å3_per_atom": 25.42, "density_g_per_cm3": 6.36, "formation_energy_eV_per_atom": -0.063, "band_gap_eV": 0.0, "magnetic_order": "none"}, "structure": {"origin_choice": 2, "cell": {"a": 12.634, "c": 25.486}, "sites": [["Cd", "32g", 0.1102, 0.1352, 0.3223], ["Cd", "32g", 0.1187, 0.1072, 0.0625], ["Cd", "32g", 0.1185, 0.113, 0.6976], ["As", "16d", 0, 0.25, 0.2523], ["As", "16e", 0.24, 0, 0.25], ["As", "32g", 0.0084, 0.0052, 0.6269]], "relaxed_in": "AM05", "starting_structure": "a measured one from the Crystallography Open Database", "before_relaxation": {"space_group": "I4_1/acd", "origin_choice": 2, "cell": {"a": 12.633, "c": 25.427}, "sites": [["Cd", "32g", 0.1078, 0.1383, 0.3225], ["Cd", "32g", 0.1188, 0.1061, 0.0625], ["Cd", "32g", 0.1196, 0.1105, 0.6975], ["As", "16d", 0, 0.25, 0.2507], ["As", "16e", 0.2392, 0, 0.25], ["As", "32g", 0.0079, 0.004, 0.6268]]}}, "measured": ["Measured at 100 K: a = 12.633 Å and c = 25.427 Å (Ali et al., Inorganic Chemistry, 2014; COD 4337945). The relaxed volume is 0.2% larger. In the measured cell, the relaxed fractional coordinates put every atom within 0.05 Å of its measured place."], "notes_on_the_results": {"notes": ["Relaxed Cd₃As₂: space group I4_1/acd, 80 atoms in the primitive cell, 25.42 Å³ per atom, 6.36 g/cm³", "Neighbours: Cd1 has 4 As (2 at 2.66, 1 at 2.69 and 1 at 3.00 Å) and 3 Cd (1 at 3.40, 1 at 3.46 and 1 at 3.48 Å) [CdAs₄ tetrahedron, uneven bonds, angles 101 to 118°]. Cd2 has 4 As at 2.61 to 2.93 Å and 5 Cd at 3.22 to 3.46 Å [CdAs₄ tetrahedron, uneven bonds, angles 100 to 123°]. Cd3 has 4 As (2 at 2.65, 1 at 2.68 and 1 at 2.96 Å) and 2 Cd at 3.25 and 3.32 Å [CdAs₄ tetrahedron, uneven bonds, angles 97 to 118°]. As1 has 6 Cd (2 at 2.68, 2 at 2.69 and 2 at 2.87 Å). As2 has 6 Cd (2 at 2.61, 2 at 2.65 and 2 at 3.00 Å). As3 has 6 Cd at 2.63 to 2.96 Å.", "Formation energy: −0.063 eV per atom, from hcp Cd (space group P6_3/mmc) and grey As (space group R-3m).", "Magnetism: no moments. No lower state came from starting with parallel spins.", "Band gap (AM05): none, or under 0.05 eV, as the valence and conduction bands touch or nearly do. The density of states at the Fermi level, averaged over about 0.1 eV, is under 0.02 per eV per atom."]}, "run_times": {"this_calculation": ["The learned potential PET-MAD, first guess at the structure, which DFT may not use (80 atoms): 16 s on 4 vCPUs (AMD EPYC).", "VASP, AM05 single point, 4 runs (80 atoms): from 29 min (16 k-points, light settings) to 68 min (32 k-points) on 32 vCPUs, summing to 3.3 h.", "The learned potential PET-OMat, finite-difference Hessian to precondition DFT's relaxation (80 atoms): 14 s on 4 vCPUs (AMD EPYC).", "VASP, AM05 relaxation (80 atoms, 16 k-points, 4 steps): 83 min on 32 vCPUs (AMD EPYC).", "VASP, AM05 single point with band energies (80 atoms, 32 k-points, bands at 34 k-points): 2.9 h on 32 vCPUs (AMD EPYC).", "Together these used 245 vCPU-hours."]}}